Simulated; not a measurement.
{"formula": "CsRb3Cu2P2", "space_group": "Pm", "property": "relaxed structure and formation energy", "method": {"name": "r²SCAN+rVV10", "program": "dft"}, "notes": ["The hull is built from a list of measured and predicted phases of these elements, in the same method. Most of those were relaxed by a learned potential and then loosely by DFT, which in a few left the potential's cell as it was.", "In our tests the cohesive energies of 22 transition metals missed by 0.4 eV per atom on average, and a compound carries its elements' errors in proportion.", "A label such as Rb1 counts that element's sites, in the structure's order.", "The formation energy is relative to bcc Cs, bcc Rb, fcc Cu and black P (measured enthalpies usually start from red P or else from white P, which lies higher).", "Our list of phases has no other structure of this formula, so none was compared.", "The gap in r²SCAN+rVV10 is typically 20 to 30% too narrow, by our tests."], "values": {"formation_energy_eV_per_atom": -0.399, "energy_above_hull_meV_per_atom": 5, "cohesive_energy_eV_per_atom": 2.73, "band_gap_eV": 1.16, "gap_is_direct": true, "least_direct_gap_eV": 1.16, "density_g_per_cm3": 4.09, "volume_Å3_per_atom": 29.33, "magnetic_order": "none", "dimensions_of_bonding": 3, "is_polar": true, "nearest_neighbours_Å": {"Cu–P": 2.22, "Rb–Cu": 3.47, "Rb–P": 3.47, "Cs–Cu": 3.53}, "neighbours": {"Cs": "4 Cu (2 at 3.53 and 2 at 3.72 Å), 7 Rb at 3.54 to 4.34 Å and 4 P (1 at 3.61, 1 at 3.74 and 2 at 3.75 Å)", "Rb1": "4 P (1 at 3.47, 2 at 3.51 and 1 at 3.56 Å), 3 Cs (1 at 3.54, 1 at 3.90 and 1 at 4.34 Å), 4 Cu (2 at 3.54 and 2 at 4.19 Å) and 4 Rb (2 at 3.74 and 2 at 3.85 Å)", "Rb2": "4 Cu (2 at 3.47 and 2 at 3.74 Å), 5 Rb at 3.51 to 4.32 Å, 4 P (1 at 3.58, 2 at 3.74 and 1 at 3.79 Å) and 2 Cs at 3.74 Å [1 more P at 4.49 Å]", "Rb3": "4 P (2 at 3.49, 1 at 3.51 and 1 at 3.56 Å), 4 Cu (2 at 3.49 and 2 at 4.21 Å), 5 Rb at 3.51 to 4.32 Å and 2 Cs at 3.73 Å", "Cu": "2 P at 2.22 Å (179° apart), 2 Cu at 2.97 and 3.00 Å, 4 Rb at 3.47 to 3.74 Å and 2 Cs at 3.53 and 3.72 Å", "P1 and P2": "2 Cu at 2.22 Å (84 to 85° apart), 6 Rb at 3.47 to 3.79 Å and 2 Cs at 3.61 to 3.75 Å"}, "lowest_mixture_of_other_formulas": [{"formula": "Rb2CuP", "space_group": "Cmcm", "share_of_atoms": 0.5, "formation_energy_eV_per_atom": -0.396, "structure_is_by_analogy": true}, {"formula": "CsRbCuP", "space_group": "P2_1/m", "share_of_atoms": 0.5, "formation_energy_eV_per_atom": -0.412, "structure_is_from": "OQMD"}], "energy_above_that_mixture_meV_per_atom": 5}, "structure": {"cell": {"a": 6.184, "b": 5.979, "c": 6.722, "beta": 109.26}, "sites": [["Cs", "1a", 0, 0, 0], ["Rb", "1a", 0.3483, 0, 0.6754], ["Rb", "1b", 0.0833, 0.5, 0.3527], ["Rb", "1b", 0.7417, 0.5, 0.6782], ["Cu", "2c", 0.5469, 0.2513, 0.1801], ["P", "1a", 0.7464, 0, 0.4125], ["P", "1b", 0.3427, 0.5, 0.9486]], "relaxed_in": "r²SCAN+rVV10", "before_relaxation": {"source": "a calculated one from the Open Quantum Materials Database", "space_group": "Pm", "cell": {"a": 6.458, "b": 6.053, "c": 6.49, "beta": 108.42}, "sites": [["Cs", "1a", 0, 0, 0], ["Rb", "1a", 0.3417, 0, 0.6623], ["Rb", "1b", 0.0501, 0.5, 0.3731], ["Rb", "1b", 0.7113, 0.5, 0.7077], ["Cu", "2c", 0.5287, 0.2502, 0.1867], ["P", "1a", 0.7421, 0, 0.4133], ["P", "1b", 0.3101, 0.5, 0.9651]]}}, "notes_on_the_results": {"notes": ["DFT reaches this structure both by itself and after a learned potential has taken the relaxation's first steps. No distortion of lower symmetry was looked for, except any that an order of spins or orbitals brings, so the crystal may be unstable against one.", "The relaxed crystal is itself among the listed phases, one from OQMD.", "No moments survive from a start with parallel spins.", "The band gap is direct, at Γ."], "on_the_method": {"known_error": "On compounds with a large volume per atom in our tests, it missed measured formation enthalpies by 0.06 eV per atom and volumes by 1.7% on average. Its competing phases and elements may have used any of our builds. Put on one zero, their energies agreed within 0.13 meV per atom in nine of ten, but about one magnetic run in fifty ended in another state."}}, "run_times": {"relaxation_and_ground_state": ["The learned potential PET-MAD, first guess at the structure, which DFT may not use (8 atoms): 12 s on 4 vCPUs (AMD EPYC).", "r²SCAN+rVV10 single point, 3 runs (8 atoms): from 16 s (36 k-points, spin-polarised) to 25 s (180 k-points) on 4 vCPUs (Intel Xeon), summing to 61 s.", "r²SCAN+rVV10 relaxation, 2 runs (8 atoms): 22 s (24 k-points, 5 steps) and 28 s (36 k-points, 6 steps) on 4 vCPUs (Intel Xeon).", "r²SCAN+rVV10 single point with band energies (8 atoms, 36 k-points, bands at 113 k-points): 9 s on 16 vCPUs (AMD EPYC).", "r²SCAN+rVV10 single point with band energies (8 atoms, 36 k-points, bands at 20 k-points): 19 s on 4 vCPUs (Intel Xeon).", "Together these used 12 vCPU-minutes."]}}